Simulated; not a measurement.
{"formula": "La6Bi2SbTe3", "space_group": "C2/m", "property": "plasma frequency and Fermi velocity", "method": {"name": "r²SCAN+rVV10", "program": "The DFT code and BoltzTraP2 26.3.1", "known_error": "In our tests on 28 metals, its plasma frequencies missed the measured ones by 13% in the median and were mostly too high, most of all in the magnets Fe and FeSn, at 1.7 and 2.6 times the measured."}, "notes": ["BoltzTraP2 interpolated the bands from 8493 irreducible k-points. The sums over the Fermi surface are at 300 K, without spin–orbit coupling. The plasma frequency is Drude's, unscreened. All electrons are taken to have one mean free path λ, which isn't calculated. Correlations that make electrons heavier are left out."], "values": {"plasma_frequency_eV": 3.53, "rms_fermi_velocity_1e5_m_per_s": 6.09, "resistivity_times_mean_free_path_1e-16_ohm_m2": 24.9, "lowest_plasma_frequency_eV": 3.39, "highest_plasma_frequency_eV": 3.77, "resistivity_times_mean_free_path_along_best_axis_1e-16_ohm_m2": 22.2, "resistivity_times_mean_free_path_along_worst_axis_1e-16_ohm_m2": 27.0}, "structure": {"cell": {"a": 20.107, "b": 4.627, "c": 9.22, "beta": 103.03}, "sites": [["La", "4i", 0.1641, 0, 0.083], ["La", "4i", 0.1669, 0, 0.5825], ["La", "4i", 0.4999, 0, 0.2436], ["Bi", "4i", 0.3334, 0, 0.6664], ["Sb", "2a", 0, 0, 0], ["Te", "2c", 0, 0, 0.5], ["Te", "4i", 0.3324, 0, 0.1663]], "relaxed_in": "r²SCAN+rVV10", "starting_structure": "a calculated one from the Alexandria database"}, "ground_state": {"method": "r²SCAN+rVV10", "program": "dft", "energy_above_hull_meV_per_atom": 2, "magnetic_order": "none"}, "notes_on_the_results": {"notes": ["The plasma frequency is 3.77 eV at 13° from a, 3.41 at 13° from the normal to the ab plane and 3.39 along b, with a root mean square of 3.53. On their own k-mesh, these sums have 0.45 states per eV and atom at the Fermi level.", "The resistivity times λ is 22.2 × 10⁻¹⁶ Ω m² at 14° from a, 26.2 at 14° from the normal to the ab plane and 27.0 along b, with a harmonic mean of 24.9."]}, "run_times": {"this_property": ["r²SCAN+rVV10 single point with band energies, 17 runs (12 atoms, 120 k-points): from 13 s (bands at 58 k-points) to 2.3 min (bands at 1,399 k-points) on 16 vCPUs (AMD EPYC), summing to 23 min.", "BoltzTraP2, band interpolation and Boltzmann transport, 5 runs (12 atoms): from 3 s (5 bands, 58 irreducible k-points) to 47 s (6 bands, 2,799 irreducible k-points) on 4 vCPUs (AMD EPYC), summing to 64 s.", "BoltzTraP2, band interpolation and Boltzmann transport (12 atoms, 6 bands, 8,493 irreducible k-points): 2.6 min on 32 vCPUs (Intel Xeon).", "Together these used 7.5 vCPU-hours."]}}